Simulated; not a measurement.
{"material": "amorphous Al₇₀Si₃₀ oxynitride with 17% N", "family": "silicate glasses and oxynitrides", "design": {"base": "Al", "second": "Si", "second_percent": 30, "third": null, "third_percent": 0, "fourth": null, "fourth_percent": 0, "nitrogen": 17}, "nominal_atomic_percent": {"Al": 27.77, "N": 10.26, "O": 50.07, "Si": 11.9}, "method": "One cell of this glass, which learned potentials quenched from the melt and DFT then relaxed. One cell's values scatter about the glass's. Springs kept the hot anions from pairing. So fast a quench leaves more disorder than a real glass has, and the composition may really crystallise or unmix. VASP then calculated the cells in r²SCAN+rVV10 at one k-point, without spin. A cell counts as relaxed if no force is over 0.15 eV/Å. A learned potential proposes how the ions follow a strain or a field, and directions in which it slides are pinned. That can leave one cell's modulus a fifth too high. The moduli are Voigt's averages, an upper bound. Neighbours are counted within 1.32 times the cation's usual distance to its three nearest anions, and their means are over the cations. The mean bond length averages each kind of bond's median. The formation energy is from the elements' crystals and molecules, whose runs had their own cutoff and k-meshes, with no correction. The electrons' responses are plain r²SCAN's. The spectrum is of independent electrons on a finer mesh, with the empty bands raised by HSE06's shift. Tauc's line is fitted where α is 30,000 to 200,000 per cm, and no gap is given where it ends well below the cells' lowest transitions. The index is at 633 nm, from ε∞ in a finite field, with that spectrum's dispersion.", "check_against_measurements": {"summary": "Against measurements on dense films and bulk glasses of oxides and oxynitrides, this method's mean error, and its root-mean-square error in a change, were: density 1% low and 5% (45 cases); Young's modulus 18% low and 21% (29 cases); index 1% high and 3% (34 cases); dielectric constant κ 3% low and 37% (76 cases); Tauc gap 13% low and 23% (31 cases, and 1 with no value). Over amorphous materials of all sorts, they were 1% high and 2% for 50 bond lengths, and 1% high and 13% for 53 coordination numbers. No formation energy or thermal conductivity was compared.", "properties": {"density": {"bar": "met", "least_change_taken_as_resolved": "12%"}, "Young's modulus": {"bar": "missed, with an error in a change of 21% (23% among films), against a bar of 11% and 64% for predicting no change", "least_change_taken_as_resolved": "26%"}, "refractive index": {"bar": "missed, with an error in a change of 4.1% among films, against a bar of 3.5% and 19% for predicting no change", "least_change_taken_as_resolved": "7%"}, "dielectric constant κ": {"bar": "missed, with an error in a change of 37% (45% among films), against a bar of 15% and 90% for predicting no change", "least_change_taken_as_resolved": "45%"}, "Tauc gap": {"bar": "missed, with an error in a change of 23%, against a bar of 9% and 39% for predicting no change", "least_change_taken_as_resolved": "26%"}, "mean bond length": {"bar": "missed, with an error in a change of 2.7% among films, against a bar of 2% and 22% for predicting no change", "least_change_taken_as_resolved": "4%"}, "mean coordination number": {"bar": "missed, with an error in a change of 13% (15% among films), against a bar of 10% and 69% for predicting no change", "least_change_taken_as_resolved": "17%"}}}, "atoms_in_the_cell": {"Al": 27, "N": 11, "O": 48, "Si": 12}, "density_g_per_cm3": 2.899, "youngs_modulus_gpa": 139.678, "mean_coordination": 4.256, "mean_bond_length_angstrom": 1.777, "formation_energy_ev_per_atom": -2.722, "bulk_modulus_gpa": 104.826, "shear_modulus_gpa": 54.651, "failures": [], "structure_from_the_learned_potential": {"cubic_cell_side_angstrom": 10.452, "positions_angstrom": {"Al": [[8.888, 8.133, 7.583], [1.376, 5.352, 0.738], [6.241, 2.242, 1.115], [3.109, 3.305, 4.442], [4.164, 2.501, 7.176], [6.364, 9.709, 1.486], [6.83, 4.749, 3.056], [10.341, 0.438, 9.18], [2.202, 0.306, 3.811], [5.568, 1.591, 3.717], [7.311, 0.628, 5.527], [1.244, 6.486, 7.799], [0.483, 9.685, 1.876], [9.086, 4.944, 7.458], [7.373, 10.069, 8.668], [3.548, 8.579, 2.83], [7.34, 6.823, 1.528], [5.516, 7.79, 7.61], [0.773, 4.199, 5.528], [6.605, 2.332, 8.452], [4.472, 0.886, 9.867], [1.65, 1.177, 6.819], [8.454, 8.651, 3.584], [9.872, 4.914, 2.833], [1.099, 3.46, 8.371], [6.296, 3.613, 5.878], [4.098, 5.583, 1.955]], "N": [[1.031, 10.283, 5.352], [4.788, 7.41, 9.306], [0.013, 1.917, 7.882], [4.46, 2.161, 0.679], [7.634, 1.067, 7.382], [8.492, 10.219, 4.459], [6.099, 9.937, 10.109], [3.601, 1.65, 3.449], [3.1, 5.852, 0.521], [0.467, 4.812, 7.236], [3.445, 9.86, 9.974]], "O": [[5.832, 5.892, 2.063], [5.667, 0.11, 5.009], [2.26, 5.04, 4.798], [0.381, 0.693, 3.098], [1.405, 10.279, 8.284], [0.72, 9.646, 0.099], [5.743, 3.559, 7.546], [8.266, 5.558, 2.415], [1.041, 3.805, 10.17], [2.547, 2.573, 7.871], [8.255, 3.506, 6.857], [9.758, 8.415, 6.122], [1.852, 2.211, 1.489], [7.558, 7.431, 4.464], [5.037, 1.401, 8.326], [1.667, 2.653, 5.34], [4.788, 8.695, 1.524], [2.034, 7.699, 9.334], [3.363, 6.814, 3.142], [6.329, 0.779, 2.275], [9.09, 9.686, 8.774], [5.697, 6.633, 6.346], [1.101, 5.619, 2.544], [3.554, 9.404, 4.417], [2.182, 9.553, 2.405], [6.773, 2.226, 4.907], [8.804, 4.825, 9.174], [3.438, 0.865, 6.273], [1.191, 7.584, 4.373], [4.475, 3.324, 5.536], [3.528, 4.015, 2.649], [8.235, 6.316, 6.758], [10.025, 3.514, 1.848], [9.944, 4.721, 4.522], [6.251, 3.203, 2.599], [7.116, 2.264, 10.092], [7.311, 8.462, 2.164], [6.806, 4.964, 4.821], [9.865, 8.571, 2.58], [7.132, 8.567, 7.728], [1.744, 7.808, 6.788], [9.548, 1.834, 5.409], [2.73, 5.604, 8.319], [10.106, 1.471, 0.142], [9.956, 7.052, 8.552], [7.903, 6.988, 10.369], [10.36, 6.18, 0.472], [4.561, 9.071, 6.963]], "Si": [[4.748, 8.832, 10.222], [0.431, 2.663, 0.825], [4.307, 10.027, 5.752], [0.845, 8.55, 5.701], [10.003, 0.496, 4.542], [9.052, 2.054, 6.967], [1.95, 9.328, 9.507], [9.214, 6.227, 9.83], [3.391, 2.448, 1.914], [3.317, 6.556, 9.476], [7.094, 6.445, 5.598], [1.914, 6.285, 3.808]]}}, "structure_relaxed_by_dft": {"cubic_cell_side_angstrom": 10.442, "positions_angstrom": {"Al": [[8.874, 8.125, 7.581], [1.378, 5.342, 0.738], [6.228, 2.251, 1.123], [3.104, 3.298, 4.432], [4.165, 2.495, 7.167], [6.356, 9.708, 1.487], [6.829, 4.749, 3.058], [10.335, 0.431, 9.172], [2.205, 0.298, 3.797], [5.557, 1.609, 3.718], [7.311, 0.628, 5.519], [1.244, 6.482, 7.804], [0.491, 9.67, 1.87], [9.073, 4.945, 7.459], [7.364, 10.057, 8.658], [3.555, 8.563, 2.83], [7.321, 6.822, 1.528], [5.504, 7.776, 7.6], [0.769, 4.196, 5.522], [6.606, 2.349, 8.446], [4.484, 0.883, 9.852], [1.649, 1.175, 6.813], [8.446, 8.639, 3.571], [9.862, 4.93, 2.827], [1.107, 3.457, 8.365], [6.3, 3.606, 5.874], [4.096, 5.571, 1.961]], "N": [[1.033, 10.275, 5.344], [4.796, 7.392, 9.295], [0.017, 1.914, 7.876], [4.45, 2.174, 0.665], [7.627, 1.069, 7.381], [8.485, 10.212, 4.441], [6.095, 9.931, 10.096], [3.59, 1.635, 3.435], [3.102, 5.841, 0.524], [0.462, 4.805, 7.234], [3.45, 9.848, 9.957]], "O": [[5.827, 5.891, 2.071], [5.661, 0.118, 5.013], [2.258, 5.033, 4.801], [0.387, 0.685, 3.089], [1.407, 10.267, 8.264], [0.725, 9.637, 0.093], [5.734, 3.569, 7.537], [8.258, 5.563, 2.41], [1.028, 3.805, 10.155], [2.548, 2.565, 7.873], [8.241, 3.504, 6.86], [9.747, 8.409, 6.123], [1.841, 2.208, 1.478], [7.543, 7.431, 4.461], [5.048, 1.401, 8.31], [1.664, 2.65, 5.34], [4.784, 8.683, 1.52], [2.035, 7.681, 9.322], [3.368, 6.804, 3.147], [6.309, 0.786, 2.276], [9.084, 9.669, 8.756], [5.678, 6.619, 6.336], [1.106, 5.619, 2.544], [3.549, 9.394, 4.413], [2.185, 9.529, 2.396], [6.782, 2.224, 4.903], [8.778, 4.829, 9.171], [3.431, 0.865, 6.265], [1.186, 7.58, 4.369], [4.48, 3.302, 5.518], [3.516, 4.007, 2.655], [8.223, 6.314, 6.757], [10.012, 3.518, 1.854], [9.933, 4.727, 4.516], [6.224, 3.208, 2.612], [7.105, 2.283, 10.09], [7.304, 8.46, 2.162], [6.808, 4.958, 4.82], [9.86, 8.555, 2.575], [7.119, 8.556, 7.72], [1.745, 7.794, 6.78], [9.539, 1.832, 5.406], [2.732, 5.589, 8.306], [10.09, 1.463, 0.142], [9.946, 7.042, 8.544], [7.888, 6.996, 10.36], [10.35, 6.168, 0.479], [4.548, 9.057, 6.959]], "Si": [[4.751, 8.816, 10.206], [0.417, 2.663, 0.823], [4.301, 10.017, 5.748], [0.844, 8.544, 5.698], [9.992, 0.494, 4.532], [9.045, 2.051, 6.965], [1.958, 9.315, 9.489], [9.2, 6.23, 9.828], [3.383, 2.441, 1.904], [3.328, 6.534, 9.469], [7.082, 6.439, 5.593], [1.918, 6.282, 3.811]]}}, "run_times": ["melt and quench on the learned potential PET-MAD-S 1.6 (with VASP's single points, to correct its pressure), 6 runs (98 to 103 atoms): 7,932 to 13,055 s each on 4 vCPUs (AMD EPYC).", "r²SCAN+rVV10 relaxation in VASP, 6 runs (98 to 103 atoms): 253 to 696 s each on 16 vCPUs (AMD EPYC).", "r²SCAN response to a field in VASP, 4 runs (101 to 103 atoms): 329 to 903 s each on 16 vCPUs (AMD EPYC, Intel Xeon).", "r²SCAN+rVV10 force constants in VASP, 4 runs (101 to 103 atoms): 444 to 699 s each on 16 vCPUs (AMD EPYC, Intel Xeon).", "r²SCAN+rVV10 elastic constants in VASP, 6 runs (98 to 103 atoms): 463 to 1,087 s each on 16 vCPUs (AMD EPYC, Intel Xeon).", "HSE06 levels in VASP, 4 runs (101 to 103 atoms): 76 to 168 s each on 16 vCPUs (AMD EPYC, Intel Xeon).", "r²SCAN optical spectrum in VASP, 4 runs (101 to 103 atoms): 399 to 742 s each on 16 vCPUs (AMD EPYC)."]}